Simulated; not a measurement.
{"formula": "SrCu9Si4", "space_group": "I4/mcm", "property": "orbital make-up of the electronic states", "method": {"name": "r²SCAN, with Löwdin's projections of the states", "program": "our DFT code", "known_error": "In our tests on 61 crystals, our DFT code and VASP agreed within 0.05 eV on a centre and 1 point on a share nine times in ten, but another choice of orbitals often changes a share by 10 to 60% of itself, and typically moves a centre by 0.1 eV, or by 0.3 for an early metal's d and 0.7 for a metal's p."}, "notes": ["Our DFT code projects the states on free atoms' orbitals, made orthogonal by Löwdin's method, and our own script averages over energy, so counts and shares are approximate.", "A shell's centre is the mean energy of the middle 80% of its filled states, over all its element's atoms, and its marks are the means around their 10% and 90% points. Its count includes its share of the bonds, so a formally empty shell has one too.", "Energies are from the Fermi level, and states are counted down to −12 eV, or −17 for Si 3p. A shell may have gaps between its marks, so its centre is a mean and needn't be a level. Weight in a distant band can pull a mark far out, and the centre too.", "Densities of states are of both spins, and are converged to about 5%, except beside narrow peaks and in dips. Those at the Fermi level are averaged over about 0.1 eV, so beside a steep edge they take in its tail.", "The rest of the states lies in shells that aren't named, such as most elements' outer s, or in no orbital, as between the atoms. Most metals' empty p shells aren't projected on, so their neighbours' counts and shares take in part of that weight.", "The empty d shell of Sr is projected on for the shares, and not for the counts.", "The d shell of Sr is wide enough to take in part of the neighbours' states, so its weight at the Fermi level can be too high."], "values": {"filled_shells": {"Cu 3d": {"electrons_per_atom": 9.7, "centre_eV": -3.71, "lower_mark_eV": -5.2, "upper_mark_eV": -2.4}, "Si 3p": {"electrons_per_atom": 3.5, "centre_eV": -4.12, "lower_mark_eV": -7.7, "upper_mark_eV": -0.9}}, "states_at_the_fermi_level_per_eV_per_atom": 0.16, "mean_states_per_eV_per_atom_in_ranges_from_the_fermi_level": {"−1.5 to 0 eV": 0.36, "−0.3 to 0 eV": 0.17, "0 to 0.3 eV": 0.16, "0 to 1.5 eV": 0.21}, "shares_at_the_fermi_level_percent": {"Si 3p": 36, "Cu 3d": 22, "Sr 4d": 13, "the rest": 29}, "states_at_the_fermi_level_per_eV_per_atom_of_its_element": {"Sr 4d": 0.29, "Cu 3d": 0.054, "Si 3p": 0.2}}, "structure": {"cell": {"a": 8.087, "c": 11.531}, "sites": [["Sr", "4a", 0, 0, 0.25], ["Cu", "4d", 0, 0.5, 0], ["Cu", "16k", 0.0643, 0.2041, 0], ["Cu", "16l", 0.1229, 0.6229, 0.3176], ["Si", "16l", 0.1758, 0.6758, 0.1157]], "relaxed_in": "r²SCAN", "starting_structure": "a measured one from the Crystallography Open Database"}, "ground_state": {"method": "r²SCAN", "program": "our DFT code", "energy_above_hull_meV_per_atom": 0, "magnetic_order": "none"}, "notes_on_the_results": {"notes": ["Within 1.5 eV of the Fermi level the density of states, per eV and atom and averaged over about 0.1 eV, is highest (0.57) at −1.15 eV. Within 1.5 eV of the Fermi level it is lowest (0.15) at +0.10 eV."]}, "run_times": {"this_property": ["Our DFT code, r²SCAN single point with density of states, 2 runs (28 atoms, 6×6×6 k-mesh, 12×12×12 k-mesh for the density of states): 93 s to 1.8 min each on 16 vCPUs (AMD EPYC).", "Of these, the runs added for the analysis of the shells (methods run: r²SCAN) used 29 vCPU-minutes.", "Of these, the runs added for the analysis of the Fermi level (methods run: r²SCAN) used 25 vCPU-minutes.", "A calculation may also rest on runs that weren't added for it."]}}